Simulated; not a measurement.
{"formula": "LaMgH5", "space_group": "Cmcm", "property": "electric field gradients and quadrupole couplings", "method": {"name": "r²SCAN", "program": "dft", "known_error": "In our tests on 74 crystals, 83 quadrupole couplings of various elements lay typically 10% from the measured ones, and within 25% four times in five, though small ones can be far off."}, "notes": ["The gradients are for atoms at rest. Vzz is the tensor's principal value of largest size. A coupling is the size of eQVzz/h, for the isotope's tabulated quadrupole moment Q (Stone, IAEA, INDC(NDS)-0833, 2021). A site's number counts its element's sites in the structure's order.", "Our tests had no ²H.", "The remaining notes are on the crystal's structure and ground state.", "The gap in r²SCAN is typically 20 to 30% too narrow, by our tests."], "caution": "Some of these results are doubtful; see the notes after them.", "values": {"sites": {"La": {"Vzz_1e21_V_per_m2": -6.77, "asymmetry": 0.51, "Vzz_axis": "along c (towards a neighbouring H)", "isotope": "139La", "quadrupole_coupling_size_MHz": 33.7, "highest_NQR_line_MHz": 7.03}, "Mg": {"Vzz_1e21_V_per_m2": 0.87, "asymmetry": 0.94, "isotope": "25Mg", "quadrupole_coupling_size_MHz": 4.2, "highest_NQR_line_MHz": 1.12}, "H1": {"Vzz_1e21_V_per_m2": 0.27, "asymmetry": 0.78, "isotope": "2H", "quadrupole_coupling_size_MHz": 0.019, "highest_NQR_line_MHz": 0.018}, "H2": {"Vzz_1e21_V_per_m2": 0.119, "asymmetry": 0.59, "isotope": "2H", "quadrupole_coupling_size_MHz": 0.0082, "highest_NQR_line_MHz": 0.0074}, "H3": {"Vzz_1e21_V_per_m2": 0.162, "asymmetry": 0.09, "isotope": "2H", "quadrupole_coupling_size_MHz": 0.011, "highest_NQR_line_MHz": 0.009}}}, "structure": {"cell": {"a": 4.414, "b": 12.598, "c": 4.969}, "sites": [["La", "4c", 0, 0.146, 0.25], ["Mg", "4c", 0, 0.4239, 0.25], ["H", "4c", 0, 0.8541, 0.25], ["H", "8e", 0.2366, 0, 0], ["H", "8f", 0, 0.3165, 0.5164]], "relaxed_in": "r²SCAN", "starting_structure": "a calculated one from the Alexandria database"}, "ground_state": {"method": "r²SCAN", "program": "dft", "energy_above_hull_meV_per_atom": 19, "magnetic_order": "none"}, "notes_on_the_results": {"notes": ["Where the asymmetry is near 1, Vzz's sign and axis say little."]}, "run_times": {"this_property": ["r²SCAN single point with electric field gradients (14 atoms, 270 k-points): 11 s on 4 vCPUs (Intel Xeon)."]}}